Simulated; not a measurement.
{"formula": "V3PN", "space_group": "Cmcm", "property": "plasma frequency and Fermi velocity", "method": {"name": "r²SCAN", "program": "The DFT code and BoltzTraP2 26.3.1", "known_error": "In our tests on 28 metals, its plasma frequencies missed the measured ones by 13% in the median and were mostly too high, most of all in the magnets Fe and FeSn, at 1.7 and 2.6 times the measured."}, "notes": ["BoltzTraP2 interpolated the bands from 810 irreducible k-points. The sums over the Fermi surface are at 300 K, without spin–orbit coupling. The plasma frequency is Drude's, unscreened. All electrons are taken to have one mean free path λ, which isn't calculated. Correlations that make electrons heavier are left out."], "structure": {"cell": {"a": 3.099, "b": 9.651, "c": 7.338}, "sites": [["V", "4c", 0, 0.0662, 0.25], ["V", "8f", 0, 0.3654, 0.0508], ["P", "4c", 0, 0.748, 0.25], ["N", "4a", 0, 0, 0]], "relaxed_in": "r²SCAN", "starting_structure": "a calculated one from the Materials Project"}, "values": {"plasma_frequency_eV": 3.58, "rms_fermi_velocity_1e5_m_per_s": 2.95, "resistivity_times_mean_free_path_1e-16_ohm_m2": 12.0, "lowest_plasma_frequency_eV": 2.89, "highest_plasma_frequency_eV": 3.92, "resistivity_times_mean_free_path_along_best_axis_1e-16_ohm_m2": 9.97, "resistivity_times_mean_free_path_along_worst_axis_1e-16_ohm_m2": 18.1}, "ground_state": {"method": "r²SCAN", "program": "dft", "energy_above_hull_meV_per_atom": 17, "magnetic_order": "none"}, "notes_on_the_results": {"notes": ["The plasma frequency is 3.92 eV along a, 3.84 along c and 2.89 along b, with a root mean square of 3.58.", "The resistivity times λ is 9.97 × 10⁻¹⁶ Ω m² along a, 10.5 along c and 18.1 along b, with a harmonic mean of 12.0."]}, "run_times": {"this_property": ["r²SCAN single point with band energies, 5 runs (10 atoms, 432 k-points): from 7 s (bands at 320 k-points) to 17 s (bands at 810 k-points) on 16 vCPUs (AMD EPYC), summing to 58 s.", "BoltzTraP2, band interpolation and Boltzmann transport, 3 runs (10 atoms, 8 bands): from 4 s (144 irreducible k-points) to 6 s (810 irreducible k-points) on 4 vCPUs (AMD EPYC), summing to 14 s.", "Together these used 16 vCPU-minutes."]}}